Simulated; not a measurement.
{"formula": "SrAu6Al", "space_group": "P4/mmm", "property": "plasma frequency and Fermi velocity", "method": {"name": "r²SCAN", "program": "The DFT code and BoltzTraP2 26.3.1", "known_error": "In our tests on 28 metals, its plasma frequencies missed the measured ones by 13% in the median and were mostly too high, most of all in the magnets Fe and FeSn, at 1.7 and 2.6 times the measured."}, "notes": ["BoltzTraP2 interpolated the bands from 765 irreducible k-points. The sums over the Fermi surface are at 300 K, without spin–orbit coupling. The plasma frequency is Drude's, unscreened. All electrons are taken to have one mean free path λ, which isn't calculated. Correlations that make electrons heavier are left out."], "values": {"plasma_frequency_eV": 5.36, "rms_fermi_velocity_1e5_m_per_s": 7.56, "resistivity_times_mean_free_path_1e-16_ohm_m2": 14.1, "lowest_plasma_frequency_eV": 5.18, "highest_plasma_frequency_eV": 5.71, "resistivity_times_mean_free_path_along_best_axis_1e-16_ohm_m2": 11.7, "resistivity_times_mean_free_path_along_worst_axis_1e-16_ohm_m2": 15.7}, "structure": {"cell": {"a": 4.164, "c": 9.652}, "sites": [["Sr", "1a", 0, 0, 0], ["Au", "2h", 0.5, 0.5, 0.1381], ["Au", "4i", 0, 0.5, 0.3402], ["Al", "1b", 0, 0, 0.5]], "relaxed_in": "r²SCAN", "starting_structure": "a calculated one from the Alexandria database"}, "ground_state": {"method": "r²SCAN", "program": "dft", "energy_above_hull_meV_per_atom": 57, "magnetic_order": "none"}, "notes_on_the_results": {"notes": ["The plasma frequency is 5.18 eV in the ab plane and 5.71 along c, with a root mean square of 5.36. On their own k-mesh, these sums have 0.40 states per eV and atom at the Fermi level.", "The resistivity times λ is 15.7 × 10⁻¹⁶ Ω m² in the ab plane and 11.7 along c, with a harmonic mean of 14.1."]}, "run_times": {"this_property": ["r²SCAN single point with band energies, 2 runs (8 atoms, 256 k-points): 11 s (bands at 126 k-points) and 24 s (bands at 56 k-points) on 4 vCPUs.", "r²SCAN single point with band energies, 5 runs (8 atoms, 256 k-points): from 9 s to 14 s (both of those: bands at 320 k-points) on 16 vCPUs, summing to 54 s.", "BoltzTraP2, band interpolation and Boltzmann transport, 4 runs (8 atoms, 8 bands): from 8 s (56 irreducible k-points) to 18 s (765 irreducible k-points) on 4 vCPUs (AMD EPYC), summing to 57 s.", "Together these used 21 vCPU-minutes."]}}